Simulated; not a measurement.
{"formula": "GeNb2Te4", "space_group": "P2_1/c", "property": "Bader charges", "method": {"name": "r²SCAN+rVV10, with Bader's analysis of the density", "program": "our DFT code", "known_error": "In our tests on over 100 crystals, our DFT code's and VASP's mean charges of an element differed by 0.01 e in the median, and by about 0.3 e at most, in perchlorates, where our DFT code's match a calculation with all the electrons."}, "notes": ["A Bader charge is not an oxidation state: in a salt it's usually smaller, and in an alloy it also counts how the atoms share the space.", "Our own script averages the atoms' charges, and gives any maximum of the density on a bond between two like atoms of a non-metal or metalloid to those atoms.", "The values leave out spin–orbit coupling."], "caution": "The crystal's structure or ground state is in some doubt; see the notes after the results.", "structure": {"cell": {"a": 6.483, "b": 7.947, "c": 15.053, "beta": 107.4}, "sites": [["Ge", "4e", 0.25, 0.1253, 0.2495], ["Nb", "4e", 0.144, 0.715, 0.7499], ["Nb", "4e", 0.3558, 0.0344, 0.7503], ["Te", "4e", 0.0564, 0.011, 0.3813], ["Te", "4e", 0.1266, 0.5112, 0.3819], ["Te", "4e", 0.3733, 0.7387, 0.1185], ["Te", "4e", 0.4447, 0.241, 0.1182]], "relaxed_in": "r²SCAN+rVV10", "starting_structure": "a calculated one from the Materials Project"}, "values": {"mean_charges_e": {"Ge": -0.2, "Nb": 1.11, "Te": -0.51}, "mean_basin_volumes_Å3": {"Ge": 17.9, "Nb": 14.8, "Te": 34.3}}, "ground_state": {"method": "r²SCAN+rVV10", "program": "our DFT code", "energy_above_hull_meV_per_atom": 0, "magnetic_order": "none"}, "notes_on_the_results": {"notes": ["The remaining notes are on the crystal's structure and ground state.", "The ground state's band edges weren't searched for again with spin–orbit coupling, so its gap with that may be too wide.", "In r²SCAN+rVV10, a gap as narrow as this crystal's is often half the real one, or less."]}, "run_times": {"this_property": ["Our DFT code, r²SCAN+rVV10 single point with Bader charges (28 atoms, 140 k-points): 67 s on 16 vCPUs (AMD EPYC)."]}}